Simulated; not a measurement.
{"formula": "BaZnGaF7", "space_group": "P2_1/c", "property": "refractive index and optical absorption", "method": {"name": "r²SCAN by independent particles, moved to HSE06's gap, without excitons, local fields, phonons or spin–orbit coupling", "program": "dft", "known_error": "In our tests on 54 crystals with direct gaps over 1.2 eV, it missed the refractive index measured below the gap by 3% on average, while Abbe numbers were about a quarter too high, and absorption near the edge was often only half the measured."}, "notes": ["The onsets rest on HSE06's gap, which is too narrow in such halides, and leave out excitons, which lower a real edge and so take back part of that error. In our tests on five, that gap lay from 1.5 eV under the measured edge of absorption to 0.3 above it.", "The remaining notes are on the crystal's structure and ground state.", "The gap of a halide in r²SCAN is typically 25 to 35% too narrow, by our tests."], "values": {"refractive_index_at_long_wavelengths": 1.51, "electronic_permittivity": 2.27, "refractive_index_at_589_nm": 1.51, "refractive_index_at_589_nm_by_polarisation": {"at 27° from a": 1.5, "along b": 1.52, "at 32° from c": 1.52}, "birefringence_at_long_wavelengths": 0.012, "birefringence_at_589_nm": 0.012, "abbe_number": 100, "onset_of_direct_absorption_at_1_per_μm_eV": 8.32, "onset_above_band_gap_eV": 0.91, "onset_of_direct_absorption_at_10_per_μm_eV": 9.0, "direct_absorption_at_589_nm_per_μm": 0, "efficiency_of_an_ideal_solar_cell_0.5_μm_thick_by_direct_absorption_percent": 0.0}, "structure": {"cell": {"a": 5.381, "b": 10.792, "c": 9.053, "beta": 94.91}, "sites": [["Ba", "4e", 0.2221, 0.1682, 0.0406], ["Zn", "4e", 0.1825, 0.5631, 0.1145], ["Ga", "4e", 0.31, 0.6204, 0.7388], ["F", "4e", 0.0152, 0.5209, 0.7254], ["F", "4e", 0.1106, 0.7329, 0.2096], ["F", "4e", 0.1509, 0.095, 0.5018], ["F", "4e", 0.2886, 0.5919, 0.5304], ["F", "4e", 0.3327, 0.6511, 0.9431], ["F", "4e", 0.4007, 0.2112, 0.7798], ["F", "4e", 0.4997, 0.5294, 0.2376]], "relaxed_in": "r²SCAN", "starting_structure": "a measured one from the Crystallography Open Database"}, "ground_state": {"method": "r²SCAN", "program": "dft", "energy_above_hull_meV_per_atom": 0, "magnetic_order": "none"}, "notes_on_the_results": {"notes": ["Every transition is moved up by 1.73 eV, which makes the least direct gap 7.42 eV, as in HSE06. That is also its band gap, to within 0.02 eV.", "The transition across r²SCAN's least direct gap, at Γ, is forbidden or nearly so: its Kane energy 2|p|²/m is under 0.01 eV. The first transition at that point whose mean Kane energy is 1 eV or more lies 1.21 eV higher.", "Direct absorption that is under 1 per μm, but can still matter in a thick piece, begins at the least direct gap of 7.42 eV.", "Some polarisation reaches 1 per μm at 8.31 eV, and at 8.49 eV all of them do, a spread of 0.19 eV. The first polarisation lies at 31° from c and the last at 38° from a, 88° apart.", "Up to 14 eV, the mean ε₂, smoothed, has peaks of 2.2 at 12.7 eV and 2.2 at 13.5 eV."]}, "run_times": {"this_property": ["HSE06 single point with band energies (40 atoms, 12 k-points, bands at 6 k-points): 51 s on 16 vCPUs (AMD EPYC).", "r²SCAN single point with independent-particle optics, 2 runs (40 atoms, 45 k-points): 30 s (1 k-point for the optics, 100 empty bands) and 11 min (142 empty bands) on 16 vCPUs (AMD EPYC).", "Together these used 3.4 vCPU-hours."]}}